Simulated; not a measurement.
{"title": "On β-PbF₂(111), one Pb atom takes 1 CH₃ in exchange for the surface's halide", "sort": "ligand exchange", "process": "A model of a step in thermal atomic layer etching. Materials and reagents are varied systematically, so this pair needn't be a known or workable etch.", "surface": "β-PbF₂(111). The reacting atom is one of the top Pb atoms, chosen for its low coordination. It starts with 7 F as neighbours, of which no F is terminal.", "notation": "Each energy is that of its equation's right side less the left, so it's negative where energy is released. What isn't in square brackets is a gas.", "series": [{"series": "On fluorides and fluorinated surfaces, a metal atom takes 1 CH₃ in exchange for the surface's halide", "what_changes": "the surface", "here": "β-PbF₂(111)"}, {"series": "On the (111) face of a fluorite difluoride, a metal atom takes 1 CH₃ in exchange for the surface's halide", "what_changes": "the compound", "here": "PbF₂"}, {"series": "On β-PbF₂(111), one Pb atom takes 1 of an anionic ligand in exchange for the surface's halide", "what_changes": "the ligand", "here": "CH₃"}, {"series": "On β-PbF₂(111), one Pb atom takes one CH₃ after another", "what_changes": "their number", "here": 1}], "method": {"slab": "The slab was cut from the crystal, at r²SCAN+rVV10's lattice, as a stoichiometric and nonpolar one whose ending the learned potential PET-MAD chose. Both its sides were relaxed in r²SCAN+rVV10 before its lowest atoms were held. For this record DFT relaxed all but the 18 held atoms of the slab's 81 (Pb₂₇F₅₄), in a periodic cell of 12.50 by 12.50 Å at 60° (1.35 nm²) that is 27.5 Å high.", "dft": "Plane-wave PAW DFT in our DFT code, with a cutoff of 570 eV (around which the plane waves fade out), the Γ point alone, Gaussian smearing of 0.02 eV and a dipole correction. Each gas is one molecule in a box, at the same cutoff. Structures were converged on r²SCAN+rVV10's own forces, to 0.03 eV/Å unless a doubt says otherwise, by our optimiser, in which a learned potential only chooses the next point. Each energy is then a single point with a search for lower electronic states, magnetic ones included. The values in HSE06-D3(BJ), rev-vdW-DF2, RPBE and ωB97M-V are such single points on r²SCAN+rVV10's structures, and not those methods' own minima or saddles. RPBE has no dispersion term, so can put a state that dispersion binds, as it does a large adsorbed molecule, far too high.", "search": "Each changed surface was searched with the potential PET-MAD-S 1.6, learned from r²SCAN without spin, with D3(BJ) added, in 144 to 528 relaxations from random starts, short hot dynamics, ligands placed anew and hops of anions. Only forms in which every ligand is whole and bonded to the reacting atom, and no other metal atom has moved by over 1.6 Å, were counted. Those counts include a deeper search, from new starts and with more moves of anions, for the surface without its Pb atom and 2 F. The vacancy was also searched without the limit on moves, which gained 0.1 eV at most. Molecules' shapes and spins were searched with the learned potential OrbMol-v2. DFT relaxed the lowest one or few of each, and its own lowest is given. A lower form may exist.", "crystal": "The bulk crystal is PbF₂ in the space group Fm-3m, relaxed in r²SCAN+rVV10, with a 6×6×6 mesh of k-points."}, "known_errors": ["This sort missed our check against the temperatures at which chlorosilanes and TiCl₄ begin to etch fluoride powders, which tests only an order. Over 17 cases, the energy of an atom's whole removal from one flat face in r²SCAN+rVV10 put 28 of 38 like pairs (74%) in the measured order, where the mark was 75% and chance gives 50%. Those cases rest on seven slabs, and no other ligand or sort of surface was tested.", "A search with twice the effort and another seed led DFT to a form of one of the changed surfaces over 0.1 eV lower in 11 of 46 repeated cases (by up to 1.33 eV). Those repeats were made without any deeper search. On halides, slabs with 1.5 to 2.1 times the atoms changed 12 cases' energies by 0.076 eV on average (2.1% of their mean size), and by at most 0.22. VASP, on the same structures and where it found the same total moments, changed 26 cases' energies by 0.035 eV on average (1.3% of their mean size), and by at most 0.18. A finer k-mesh changed 24 cases' energies by 0.007 eV on average (0.2% of their mean size), and by at most 0.08.", "With two or more ligands on the atom, one search alone can miss a far lower form. ", "Molecules and crystals passed our check of the changes between like cases, against measured or tabulated enthalpies, which include the vibrations that these energies lack. r²SCAN+rVV10's mean errors, with their shares of the enthalpies' mean size, were 0.17 eV (5%) for 19 sublimations of halides, 0.10 eV (9%) for 13 gaseous dimers and adducts, 0.31 eV (33%) for 9 gas reactions that each exchange two to four F for Cl (half of it from InF₃ alone) and 0.33 eV (35%) for 4 reactions that form gaseous acetylacetonates. In the first two groups its values mostly lie above the enthalpies. On r²SCAN+rVV10's structures the four shares were 4, 8, 50 and 52% in HSE06-D3(BJ); 11, 10, 39 and 46% in rev-vdW-DF2; 43, 42, 41 and 53% in RPBE; 4, 5, 35 and 24% in ωB97M-V.", "Energies are electronic ones, extrapolated to no smearing, with no zero-point, thermal or entropy terms and no spin–orbit coupling. They hold for this slab and coverage, and the slab's size wasn't varied for this case.", "These are differences between minima. No barrier was calculated, nor any decomposition of the ligands, and each gas is the one written molecule, though some would condense or form larger ones."], "doubts": ["Some of these results are doubtful; see the notes after them."], "values": [{"quantity": "energy to take up the last ligand from its acid", "definition": "[the starting surface] + CH₄ → [the surface with 1 CH₃ on its Pb atom and 1 F fewer] + HF", "eV": {"r²SCAN+rVV10": 2.3, "HSE06-D3(BJ)": 2.62, "rev-vdW-DF2": 3.08, "RPBE": 4.05, "ωB97M-V": 2.29}, "agreement": "The 4 methods with dispersion agree on the sign, and span 0.79 eV, or 34% of r²SCAN+rVV10's value. RPBE, without dispersion, has the same sign as r²SCAN+rVV10."}, {"quantity": "energy for the atom to leave with its ligands", "definition": "[the surface with 1 CH₃ on its Pb atom and 1 F fewer] → [the surface without its Pb atom and 2 F] + PbF(CH₃)", "eV": {"r²SCAN+rVV10": 2.15, "HSE06-D3(BJ)": 2.04, "rev-vdW-DF2": 1.81, "RPBE": 0.47, "ωB97M-V": 2.11}, "agreement": "The 4 methods with dispersion agree on the sign, and span 0.34 eV, or 16% of r²SCAN+rVV10's value. RPBE, without dispersion, has the same sign as r²SCAN+rVV10."}, {"quantity": "energy for the atom to leave as its plain halide", "definition": "[the starting surface] → [the surface without its Pb atom and 2 F] + PbF₂", "eV": {"r²SCAN+rVV10": 2.88, "HSE06-D3(BJ)": 3.24, "rev-vdW-DF2": 3.33, "RPBE": 2.96, "ωB97M-V": 2.92}, "agreement": "The 4 methods with dispersion agree on the sign, and span 0.45 eV, or 16% of r²SCAN+rVV10's value. RPBE, without dispersion, has the same sign as r²SCAN+rVV10."}, {"quantity": "energy of the whole removal from this site", "definition": "[the starting surface] + CH₄ → [the surface without its Pb atom and 2 F] + PbF(CH₃) + HF", "eV": {"r²SCAN+rVV10": 4.45, "HSE06-D3(BJ)": 4.65, "rev-vdW-DF2": 4.89, "RPBE": 4.52, "ωB97M-V": 4.39}, "agreement": "The 4 methods with dispersion agree on the sign, and span 0.50 eV, or 11% of r²SCAN+rVV10's value. RPBE, without dispersion, has the same sign as r²SCAN+rVV10."}, {"quantity": "energy of the whole removal from the bulk crystal", "definition": "[one Pb atom's share of the bulk crystal] + CH₄ → PbF(CH₃) + HF", "eV": {"r²SCAN+rVV10": 4.18, "HSE06-D3(BJ)": 3.91, "rev-vdW-DF2": 3.86, "RPBE": 2.99, "ωB97M-V": 4.02}, "agreement": "The 4 methods with dispersion agree on the sign, and span 0.32 eV, or 8% of r²SCAN+rVV10's value. RPBE, without dispersion, has the same sign as r²SCAN+rVV10."}, {"quantity": "energy to take up the last ligand from another reagent", "definition": "[the starting surface] + Al(CH₃)₃ → [the surface with 1 CH₃ on its Pb atom and 1 F fewer] + AlF(CH₃)₂", "eV": {"r²SCAN+rVV10": 0.13, "HSE06-D3(BJ)": 0.58, "rev-vdW-DF2": 0.97, "RPBE": 1.99, "ωB97M-V": 0.17}, "agreement": "The 4 methods with dispersion agree on the sign, and span 0.84 eV, at least twice the size of r²SCAN+rVV10's value. RPBE, without dispersion, has the same sign as r²SCAN+rVV10."}, {"quantity": "energy of the whole removal from this site by that reagent", "definition": "[the starting surface] + Al(CH₃)₃ → [the surface without its Pb atom and 2 F] + PbF(CH₃) + AlF(CH₃)₂", "eV": {"r²SCAN+rVV10": 2.28, "HSE06-D3(BJ)": 2.61, "rev-vdW-DF2": 2.79, "RPBE": 2.46, "ωB97M-V": 2.28}, "agreement": "The 4 methods with dispersion agree on the sign, and span 0.51 eV, or 22% of r²SCAN+rVV10's value. RPBE, without dispersion, has the same sign as r²SCAN+rVV10."}], "notes": ["With 1 CH₃, 4 of the surface's own F have gone to new sites, and that state's energy includes this, on which the methods can differ much."], "states": {"about": "All of these are r²SCAN+rVV10's, unless a key names another method. An atom's number is its place in the cell, and a bonded neighbour is any atom within about 1.3 times the sum of the covalent radii. A slab's gap and edges are those of the whole thin slab at its k-points, surface states and underside included, so they aren't the material's own. Where a molecule has no bound empty level, its LUMO is a state of its box. The dipole is the whole cell's, and is positive where its positive end is on top. Numbers differ from state to state. Positions are those of the reacting atom, its ligands and their bonded neighbours, or of the atoms around a vacancy, with the vacuum along +z.", "each": [{"state": "the starting surface", "formula": "Pb₂₇F₅₄", "bonded_neighbours_Å": {"Pb26": "F46 2.46, F64 2.48, F66 2.49, F72 2.50, F51 2.57, F37 2.57, F59 2.57"}, "bonds_that_tie_it_to_the_surface_Å": {"Pb26": [2.46, 2.48, 2.49, 2.5, 2.57, 2.57, 2.57]}, "bader_charges_e": {"Pb26": 1.61}, "gap_eV": {"r²SCAN+rVV10": 4.77, "HSE06-D3(BJ)": 5.63}, "band_edges_from_the_vacuum_eV": {"r²SCAN+rVV10": {"highest_filled": -6.68, "lowest_empty": -1.91}, "HSE06-D3(BJ)": {"highest_filled": -7.22, "lowest_empty": -1.59}}, "dipole_e_Å": 0.02, "positions_Å": "Pb26 4.16 7.22 13.39; F37 2.08 8.42 12.50; F46 4.16 7.21 10.93; F51 6.25 8.42 12.49; F59 4.17 4.81 12.49; F64 4.16 9.62 14.04; F66 2.08 6.01 14.03; F72 6.25 6.01 14.04"}, {"state": "the surface with 1 CH₃ on its Pb atom and 1 F fewer", "formula": "Pb₂₇CH₃F₅₃", "other_starts_relaxed_by_dft_lie_higher_by_eV": [0.2, 0.3, 0.36], "bonded_neighbours_Å": {"Pb26": "C81 2.28, F66 2.41, F71 2.42, F37 2.58, F51 2.58"}, "bonds_that_tie_it_to_the_surface_Å": {"Pb26": [2.41, 2.42, 2.58, 2.58]}, "ligands'_bonds_to_metal_atoms_Å": ["CH₃: C81–Pb26 2.28"], "rise_from_its_starting_place_Å": -0.46, "bader_charges_e": {"Pb26": 1.23, "C81": -0.33, "sum over the ligands": -0.39}, "gap_eV": {"r²SCAN+rVV10": 3.48, "HSE06-D3(BJ)": 3.96}, "band_edges_from_the_vacuum_eV": {"r²SCAN+rVV10": {"highest_filled": -5.29, "lowest_empty": -1.81}, "HSE06-D3(BJ)": {"highest_filled": -5.62, "lowest_empty": -1.65}}, "dipole_e_Å": 0.32, "positions_Å": "Pb26 4.16 7.23 12.93; F37 1.95 8.51 12.51; F51 6.37 8.51 12.53; F66 2.29 5.90 13.67; F71 6.03 5.91 13.69; C81 4.08 8.13 15.03; H82 3.04 8.17 15.35; H83 4.64 7.47 15.69; H84 4.52 9.12 15.07"}, {"state": "CH₄", "formula": "CH₄", "bonded_neighbours_Å": {"H1": "C2 1.09"}, "bader_charges_e": {"H1": -0.01, "C2": 0.02}}, {"state": "HF", "formula": "HF", "bonded_neighbours_Å": {"H1": "F2 0.92"}, "bader_charges_e": {"H1": 0.72, "F2": -0.72}}, {"state": "the surface without its Pb atom and 2 F", "formula": "Pb₂₆F₅₂", "other_starts_relaxed_by_dft_lie_higher_by_eV": [0.0, 0.25, 0.3, 0.65], "bonded_neighbours_Å": {"F50": "Pb20 2.33, Pb26 2.54, Pb12 2.54", "F45": "Pb12 2.37, Pb16 2.39, Pb5 2.52", "F58": "Pb25 2.28, Pb16 2.54, Pb19 2.54", "F63": "Pb26 2.42, Pb24 2.44", "Pb12": "F45 2.37, F35 2.44, F46 2.49, F50 2.54, F53 2.55, F48 2.58", "Pb26": "F53 2.32, F63 2.42, F42 2.43, F28 2.47, F50 2.54", "Pb16": "F45 2.39, F47 2.47, F58 2.54, F33 2.54, F48 2.55, F57 2.61", "Pb19": "F60 2.29, F57 2.37, F69 2.42, F62 2.50, F67 2.51, F58 2.54"}, "gap_eV": {"r²SCAN+rVV10": 4.49, "HSE06-D3(BJ)": 5.12}, "dipole_e_Å": 0.52, "positions_Å": "Pb12 6.17 8.35 10.04; Pb16 4.12 4.87 10.03; Pb19 6.11 3.58 13.36; Pb26 6.07 10.81 13.14; F45 4.17 7.19 10.60; F50 6.45 8.37 12.56; F58 3.92 4.55 12.54; F63 3.94 10.31 12.09"}, {"state": "PbF(CH₃)", "formula": "PbCH₃F", "bonded_neighbours_Å": {"Pb1": "F2 2.06, C3 2.27"}, "bader_charges_e": {"Pb1": 1.11, "F2": -0.72, "C3": -0.38}, "homo_lumo_gap_eV": {"r²SCAN+rVV10": 2.81, "HSE06-D3(BJ)": 3.41}, "positions_Å": "Pb1 6.82 8.43 6.84; F2 7.28 6.44 6.59; C3 8.18 8.56 8.65; H4 8.25 9.56 9.07; H5 7.80 7.87 9.41; H6 9.17 8.21 8.35"}, {"state": "PbF₂", "formula": "PbF₂", "bonded_neighbours_Å": {"Pb1": "F2 2.04, F3 2.04"}, "bader_charges_e": {"Pb1": 1.42, "F3": -0.71}}, {"state": "Al(CH₃)₃", "formula": "AlC₃H₉", "bonded_neighbours_Å": {"Al1": "C2 1.95, C10 1.95, C6 1.95"}, "bader_charges_e": {"Al1": 2.35, "C10": -0.75}}, {"state": "AlF(CH₃)₂", "formula": "AlC₂H₆F", "bonded_neighbours_Å": {"Al1": "F2 1.66, C3 1.94, C7 1.94"}, "bader_charges_e": {"Al1": 2.41, "F2": -0.89, "C7": -0.77}}]}, "notes_on_the_results": {"doubts": ["With a first anionic ligand this site rebuilds locally, which in three cases gained only 0.1 to 0.2 eV in r²SCAN+rVV10. The other methods probably differ mostly over that, and not over the exchange. The vacancy rebuilds likewise.", "Against the bulk crystal the vacancy costs 0.27 eV in r²SCAN+rVV10 but 0.74 in HSE06-D3(BJ), so its form may be peculiar to the former."]}, "run_times": ["r²SCAN+rVV10 relaxation in our DFT code, with the learned potential PET-MAD choosing the steps, 14 runs (78 to 84 atoms): 27 to 150 s each on 16 vCPUs (AMD EPYC, Intel Xeon).", "r²SCAN+rVV10 single point in our DFT code, with a search for lower electronic states, 14 runs (78 to 84 atoms): 44 to 158 s each on 16 vCPUs (AMD EPYC, Intel Xeon).", "search for low forms with the learned potential PET-MAD and D3(BJ), 5 runs (78 to 84 atoms): 880 to 4,477 s each on 16 vCPUs (AMD EPYC, Intel Xeon).", "search for low forms with the learned potential PET-MAD and D3(BJ) (81 atoms): 1,565 s on 32 vCPUs (AMD EPYC).", "rev-vdW-DF2 single point in our DFT code, with a search for lower electronic states, 4 runs (78 to 84 atoms): 28 to 81 s each on 16 vCPUs (AMD EPYC, Intel Xeon).", "RPBE single point in our DFT code, with a search for lower electronic states, 4 runs (78 to 84 atoms): 20 to 96 s each on 16 vCPUs (AMD EPYC, Intel Xeon).", "HSE06-D3(BJ) single point in our DFT code, with a search for lower electronic states (81 atoms): 15 s on one H200.", "ωB97M-V single point in our DFT code, with a search for lower electronic states (81 atoms): 24 s on one H200.", "HSE06-D3(BJ) single point in our DFT code, with a search for lower electronic states (84 atoms): 15 s on one H100.", "ωB97M-V single point in our DFT code, with a search for lower electronic states (84 atoms): 41 s on one H100.", "search for a molecule's low forms with the learned potential OrbMol-v2, 6 runs (2 to 13 atoms): 12 to 30 s each on 8 vCPUs (AMD EPYC).", "r²SCAN+rVV10 relaxation of a molecule in our DFT code, with the learned potential OrbMol-v2 choosing the steps, 6 runs (2 to 13 atoms): 12 to 30 s each on 16 vCPUs (AMD EPYC, Intel Xeon).", "r²SCAN+rVV10 single point of a molecule in our DFT code, with a search for lower electronic states, 6 runs (2 to 13 atoms): 32 to 72 s each on 8 vCPUs (AMD EPYC).", "rev-vdW-DF2 single point of a molecule in our DFT code, with a search for lower electronic states, 6 runs (2 to 13 atoms): 18 to 35 s each on 8 vCPUs (AMD EPYC, AMD EPYC 9755).", "RPBE single point of a molecule in our DFT code, with a search for lower electronic states, 6 runs (2 to 13 atoms): 9 to 45 s each on 8 vCPUs (AMD EPYC, Intel Xeon).", "HSE06-D3(BJ) single point of a molecule in our DFT code, with a search for lower electronic states, 6 runs (2 to 13 atoms): 19 to 95 s each on 8 vCPUs (AMD EPYC, Intel Xeon).", "ωB97M-V single point of a molecule in our DFT code, with a search for lower electronic states, 3 runs (2 to 5 atoms): 59 to 72 s each on 8 vCPUs (AMD EPYC).", "HSE06-D3(BJ) single point in our DFT code, with a search for lower electronic states, 2 runs (78 atoms): 215 to 240 s each on 16 vCPUs (AMD EPYC, Intel Xeon).", "ωB97M-V single point in our DFT code, with a search for lower electronic states, 2 runs (78 atoms): 527 to 696 s each on 16 vCPUs (AMD EPYC).", "a run of our DFT code that needed more memory, 3 runs (6 to 13 atoms): 31 to 67 s each on 8 vCPUs (AMD EPYC, AMD EPYC 9755).", "ωB97M-V single point of a molecule in our DFT code, with a search for lower electronic states (6 atoms): 15 s on one H100.", "ωB97M-V single point of a molecule in our DFT code, with a search for lower electronic states, 2 runs (10 to 13 atoms): 19 s each on one H200.", "r²SCAN+rVV10 single point of the bulk crystal in our DFT code, with a search for lower electronic states (3 atoms): 4 s on 16 vCPUs (AMD EPYC).", "rev-vdW-DF2 single point of the bulk crystal in our DFT code, with a search for lower electronic states (3 atoms): 3 s on 16 vCPUs (AMD EPYC).", "RPBE single point of the bulk crystal in our DFT code, with a search for lower electronic states (3 atoms): 3 s on 16 vCPUs (AMD EPYC).", "HSE06-D3(BJ) single point of the bulk crystal in our DFT code, with a search for lower electronic states (3 atoms): 36 s on 16 vCPUs (AMD EPYC).", "ωB97M-V single point of the bulk crystal in our DFT code, with a search for lower electronic states (3 atoms): 15 s on one H200."]}